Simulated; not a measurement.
{"formula": "TaCoNi4", "space_group": "F-43m", "property": "Bader charges", "method": {"name": "r²SCAN, with Bader's analysis of the density", "program": "our DFT code", "known_error": "In our tests on over 100 crystals, our DFT code's and VASP's mean charges of an element differed by 0.01 e in the median, and by about 0.3 e at most, in perchlorates, where our DFT code's match a calculation with all the electrons."}, "notes": ["A Bader charge is not an oxidation state: in a salt it's usually smaller, and in an alloy it also counts how the atoms share the space.", "Our own script averages the atoms' charges, and gives any maximum of the density on a bond between two like atoms of a non-metal or metalloid to those atoms.", "Electrons between the atoms, as in an electride, count as an atom's unless the density has a maximum there.", "The values leave out spin–orbit coupling.", "The remaining notes are on the crystal's structure and ground state.", "r²SCAN puts the magnetic metals Cr, Fe and Co too low in energy beside many of their compounds, so one that has been made can seem unstable, most of all where that element is among its competing phases.", "r²SCAN can give a metal moments that are too large, or that the real one lacks, and can choose the wrong order."], "structure": {"cell": {"a": 6.546}, "sites": [["Ta", "4a", 0, 0, 0], ["Co", "4c", 0.25, 0.25, 0.25], ["Ni", "16e", 0.6242, 0.6242, 0.6242]], "relaxed_in": "r²SCAN", "starting_structure": "a calculated one from the Alexandria database"}, "values": {"mean_charges_e": {"Ta": 1.42, "Co": 0.07, "Ni": -0.37}, "mean_basin_volumes_Å3": {"Ta": 13.3, "Co": 12.0, "Ni": 11.2}}, "ground_state": {"method": "r²SCAN", "program": "our DFT code", "energy_above_hull_meV_per_atom": 59, "magnetic_order": "ferromagnetic"}, "run_times": {"this_property": ["Our DFT code, r²SCAN single point with Bader charges (6 atoms, 11×11×11 k-mesh, spin-polarised): 2.1 min on 4 vCPUs (Intel Xeon)."]}}